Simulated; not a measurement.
{"property": "XPS core-level shifts at a defect", "host": "4H-SiC", "formula": "SiC", "space_group": "P6_3mc", "defect": "P on a site of C next to an interstitial O", "symbol": "P_C–O_i(-1)", "charge": -1, "series": ["Core-level shifts of P in 4H-SiC", "Core-level shifts of O in 4H-SiC", "Core-level shifts of the host's atoms around a guest on a site of C next to an interstitial O in 4H-SiC"], "method": "Every value is calculated by DFT, and not measured, in the plane-wave PAW program VASP 6.6.1. The cell has 160 sites, on a lattice from r²SCAN in our DFT code, with one mean-value k-point, a cutoff of 410 eV and the PAW files C, O, P_GW and Si_GW. The start is the lowest state of this charge in an earlier search of many sites, shapes and spins, in r²SCAN and HSE06. Its relaxation is in the meta-GGA r²SCAN, as a closed shell. That state's bonds, charges and core levels are used to choose at most three atoms, within 5.5 Å of the defect. On that structure, r²SCAN, the screened hybrid HSE06 and the GGA PBEsol give each one's binding energy as the difference of two total energies (ΔSCF), without and with a whole core hole. Its electron leaves the cell, the valence electrons relax, and the atoms and the other core electrons are held. The hole has no spin, and there is no spin–orbit coupling. Such an energy holds a constant of the PAW file, so only its shift is given, from a reference in the same supercell. Our own code aligns each cell with the perfect one by its far atoms' core levels, and takes out the potential of a charged defect's images, as Kumagai and Oba's point charges (Phys. Rev. B 89, 195205) in the crystal's calculated static permittivity. Bader charges are from critic2, with the smooth valence density summed in the whole density's basins, so they can differ from all-electron ones. The warm-ups start from neutral atoms' density, which in a charged cell draws a harmless warning from VASP's mixer (BRMIX).", "definitions": "A positive shift is to a higher binding energy. It's that between two peaks of one sample, with one Fermi level, in the limit of few defects. A defect that moves the Fermi level also moves all the peaks together, which isn't counted. A charged defect's own potential is counted, with no screening by free carriers or by a nearby defect of the other sign. The initial-state part is from the Kohn–Sham core level in the ground state, and the screening part is the rest, which is negative where the electrons screen the hole better than at the reference. The final state is the one that an SCF with a closed shell reached, and there are no satellites, widths or intensities. Few atoms lie beside a dilute defect, so a shift doesn't show that its peak could be seen. A small v is a vacancy.", "lab_check": "This method missed its lab check, whose mark was a mean miss of 25%. On 36 shifts of a host's atom with one or two known bonds changed, r²SCAN's mean miss was 0.63 eV, or 56% of the measured shifts' mean size (59% in HSE06 and 52% in PBEsol). Of the 34 that were measured at 0.3 eV or more, it gave 33 the right sign and 1 almost no shift, but it gave the smaller shift of Si–H in silicon the wrong sign. All are lines of O, C, Si, Ge or As, so no metal's line was checked, and none was measured at a lone defect in a bulk crystal. They are of the same bond at a surface, at an interface or in a film, where its strain, screening and charge differ. Our shift was too large in 13 of the 14 where our defect was charged (mostly O–H), and too small in 15 of the 22 where it was neutral. On 6 shifts between two forms of a guest, mostly in heavily doped or implanted samples, r²SCAN's mean miss was 2.55 eV (89%), with every sign right. Most of that miss is from two shifts in SiO₂ between forms of opposite charge, which it made about 2.5 times too large.", "known_error": "In our tests in r²SCAN, a cell about twice as large moved 35 shifts at 16 charged defects by a mean 0.02 eV (1.5% of their mean size) and at most 0.08, and 12 shifts at 6 neutral ones by a mean 0.04 eV (6%) and at most 0.15, at a deep defect in silicon. A cutoff of 600 eV with harder PAW files for the light elements moved 20 shifts by a mean 0.01 eV (0.7%). Like atoms' core levels in the perfect cells differ by up to 0.04 eV, and mostly by under 0.01, so a shift of under 0.1 eV means little. Searching 61 defects again, with three times the random moves, found a lower state at 7 of their 183 stable charges (4%).", "notes": ["In our tests on a few gas molecules, the frozen core of this PAW file for P made P 2p shifts about 8% larger than all-electron ΔSCF's in PySCF.", "In our tests on a few gas molecules, the frozen core of this PAW file for Si made Si 2p shifts about 10% larger than all-electron ΔSCF's in PySCF with bonds to F or Cl, and about 20% with bonds to O."], "lines": [{"line": "P 2p", "atom": "P1", "which": "the defect's own P", "neighbours_in_r²SCAN": "4 Si at 2.14 to 2.19 Å", "Bader_charge_in_r²SCAN_e": -2.03, "against": "the line of P_Si(+1) in the same crystal", "shift_eV": {"r²SCAN": -4.04, "HSE06": -4.1, "PBEsol": -3.81}, "agreement_between_methods": "The three methods agree on the sign. They span 0.29 eV, or 7% of their mean size.", "parts_in_r²SCAN_eV": {"initial_state": -3.94, "screening": -0.1}, "alignment_and_images_included_in_r²SCAN_eV": -0.55, "reference_sites_in_r²SCAN": [{"neighbours": "4 C at 1.82 Å", "Bader_charge_e": 2.33}]}, {"line": "O 1s", "atom": "O2", "which": "the defect's own O", "neighbours_in_r²SCAN": "3 Si at 1.65 to 1.73 Å", "Bader_charge_in_r²SCAN_e": -1.72, "against": "the line of O_C(+2) in the same crystal", "shift_eV": {"r²SCAN": -4.73, "HSE06": -4.77, "PBEsol": -4.41}, "agreement_between_methods": "The three methods agree on the sign. They span 0.36 eV, or 8% of their mean size.", "parts_in_r²SCAN_eV": {"initial_state": -5.72, "screening": 0.99}, "alignment_and_images_included_in_r²SCAN_eV": -0.89, "reference_sites_in_r²SCAN": [{"neighbours": "4 Si at 2.00 to 2.02 Å", "Bader_charge_e": -1.66}]}, {"line": "Si 2p", "atom": "Si3", "which": "the Si whose bonds the defect changes most, or one of several such, which is on or near a site of its own, 1.6 Å from the nearest part of the defect", "neighbours_in_r²SCAN": "1 O at 1.65 Å, 3 C at 1.91 to 1.92 Å and 1 P at 2.19 Å", "Bader_charge_in_r²SCAN_e": 2.8, "against": "the line of Si on the same kind of site in the perfect crystal", "shift_eV": {"r²SCAN": -0.77, "HSE06": -0.79, "PBEsol": -0.76}, "shift_from_the_mean_line_of_all_its_sites_eV": {"r²SCAN": -0.75, "HSE06": -0.77, "PBEsol": -0.74}, "agreement_between_methods": "The three methods agree on the sign. They span 0.03 eV, or 4% of their mean size.", "parts_in_r²SCAN_eV": {"initial_state": -0.75, "screening": -0.02}, "alignment_and_images_included_in_r²SCAN_eV": -0.22, "reference_sites_in_r²SCAN": [{"share": 0.5, "neighbours": "4 C at 1.88 to 1.89 Å", "Bader_charge_e": 2.74, "shift_from_the_mean_eV": -0.02}, {"is_this_atom's": true, "share": 0.5, "neighbours": "4 C at 1.89 to 1.90 Å", "Bader_charge_e": 2.73, "shift_from_the_mean_eV": 0.02}]}], "structure_in_r²SCAN": {"shape": "One P lies on a 4-fold site of C, with 4 Si at 2.14 to 2.19 Å. One O lies between the sites, with 3 Si at 1.65 to 1.73 Å. Those two atoms are 3.83 Å apart. The site of C that holds P is of kind 2 of 2, which has 4 Si at 1.89 Å in the perfect crystal.", "largest_force_eV_per_Å": 0.03, "triplet_above_the_closed_shell_at_this_structure_and_k_point_eV": 2.82, "nearest_and_most_shifted_atoms": {"columns": "atom, x, y and z (Å from the defect's middle), Bader charge (e), and initial-state shift (eV; C 1s, O 1s, P 2p and Si 2p) from its own site in the perfect crystal, or for one of the defect's own atoms from its reference", "rows": ["P1 0.002 -1.821 -0.594 -2.03 -3.94", "O2 -0.002 1.822 0.594 -1.72 -5.72", "Si3 0.001 0.240 0.137 +2.80 -0.75", "Si4 -1.459 2.573 0.058 +2.78 -0.54", "Si5 1.456 2.584 0.061 +2.78 -0.55", "Si6 1.732 -2.860 0.119 +2.66 -0.24", "Si7 -1.729 -2.859 0.114 +2.66 -0.22", "Si8 0.005 -1.855 -2.738 +2.69 -0.20", "C9 -0.001 3.644 -0.708 -2.69 -1.28", "C10 -1.621 2.631 2.011 -2.66 -0.76", "C11 1.618 2.636 2.009 -2.66 -0.77", "C12 1.661 0.775 -0.663 -2.70 -1.11", "C13 -1.660 0.769 -0.672 -2.69 -1.11", "C14 0.000 -0.118 2.016 -2.68 -0.62", "Si15 -0.002 3.469 2.565 +2.71 -0.39", "Si16 -1.547 0.826 2.579 +2.71 -0.39", "Si17 0.003 5.291 0.010 +2.76 -0.69", "C18 3.068 3.482 -0.583 -2.72 -0.65"]}, "references": {"O_C(+2)": "One O lies on a 4-fold site of C, with 4 Si at 2.00 to 2.02 Å. The site of C that holds O is of kind 1 of 2, which has 4 Si at 1.88 to 1.90 Å in the perfect crystal.", "P_Si(+1)": "One P lies on a 4-fold site of Si, with 4 C at 1.82 Å. The site of Si that holds P is of kind 1 of 2, which has 4 C at 1.88 to 1.89 Å in the perfect crystal."}, "primitive_cell_Å": ["3.0779 0.0000 0.0000", "-1.5390 2.6655 0.0000", "0.0000 0.0000 10.0772"], "supercell_matrix": [[0, 4, 0], [2, -1, -1], [-5, -2, 0]], "nearest_image_Å": 12.3}, "run_times": ["r²SCAN relaxation in VASP, with core levels and a triplet's single point, 3 runs (160 to 161 atoms): 224 to 726 s each on 16 vCPUs (AMD EPYC, Intel Xeon).", "r²SCAN relaxation of the perfect cell in VASP, with core levels and Bader charges (160 atoms): 369 s on 16 vCPUs (AMD EPYC).", "r²SCAN single point in VASP, and its Bader charges in critic2, 4 runs (160 to 161 atoms): 132 to 310 s each on 16 vCPUs (AMD EPYC).", "r²SCAN single points without a core hole and with each, in VASP, from a semilocal warm-up, 5 runs (160 to 161 atoms): 296 to 752 s each on 16 vCPUs (AMD EPYC, Intel Xeon).", "HSE06 single point without a core hole, in VASP, from a semilocal warm-up, 4 runs (160 to 161 atoms): 392 to 713 s each on 16 vCPUs (AMD EPYC).", "HSE06 single point with a core hole, in VASP, from a semilocal warm-up, 9 runs (160 to 161 atoms): 397 to 757 s each on 16 vCPUs (AMD EPYC, Intel Xeon).", "PBEsol single points without a core hole and with each, in VASP, from a semilocal warm-up, 5 runs (160 to 161 atoms): 113 to 575 s each on 16 vCPUs (AMD EPYC).", "PBEsol single point without a core hole, in VASP, from a semilocal warm-up (160 atoms): 72 s on 16 vCPUs (AMD EPYC)."]}